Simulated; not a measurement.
{"formula": "K2Tl2CrCl6", "space_group": "C2/m", "property": "band gap", "method": {"name": "HSE06, without phonons or spin–orbit coupling, but for the values that name the coupling", "program": "dft", "known_error": "In our tests on 44 magnetic insulators of 3d metals, HSE06 missed the measured gap, mostly an edge of absorption, by 0.7 eV on average, and was usually too wide."}, "notes": ["The least direct gap is taken within one spin.", "HSE06's band edges were sought on its k-mesh, at points where the ground state's bands lie at or near their edges, and where its own levels pointed to a narrower gap. So a place that symmetry doesn't fix is usually taken from those bands, and is only rough.", "Excitations within a partly filled d shell can absorb light far below this gap.", "That is with the moments along c, and is only an estimate, since a magnet's band edges may be other states in the two methods.", "Coordinates of k are in the reciprocal axes of the conventional cell.", "The remaining notes are on the crystal's structure and ground state.", "r²SCAN+U+rVV10 can choose the wrong magnetic order, or give one to a crystal that really has none."], "caution": "The crystal's structure or ground state is in some doubt; see the notes after the results.", "structure": {"cell": {"a": 7.668, "b": 12.214, "c": 7.417, "beta": 108.34}, "sites": [["K", "4g", 0, 0.345, 0], ["Tl", "4h", 0, 0.1817, 0.5], ["Cr", "2a", 0, 0, 0], ["Cl", "4i", 0.2144, 0, 0.7398], ["Cl", "8j", 0.1985, 0.1386, 0.1939]], "relaxed_in": "r²SCAN+U+rVV10 (U = 1 eV on Cr)", "starting_structure": "a calculated one from the Alexandria database"}, "values": {"band_gap_eV": 3.14, "gap_type": "indirect, but nearly direct", "valence_top_at": "zone-boundary point k = (0, 1, 0)", "conduction_bottom_at": "near k = (0, 0.4, 0)", "least_direct_gap_eV": 3.16, "least_direct_gap_at": "near k = (0, 0.4, 0)", "band_gap_with_spin_orbit_eV": 3.1, "sizes_of_the_largest_moments_within_atomic_spheres_μB": {"Cr": 3.48}}, "ground_state": {"method": "r²SCAN+U+rVV10", "program": "dft", "energy_above_hull_meV_per_atom": 56, "band_gap_eV": 1.65, "band_gap_with_spin_orbit_eV": 1.61, "magnetic_order": "ferromagnetic", "kind_of_order_is_decided_in_this_method": false}, "notes_on_the_results": {"notes": ["Both edges belong to the majority spin.", "The gap with spin–orbit coupling is HSE06's, less the 0.04 eV that the coupling takes from the gap in r²SCAN+U+rVV10 on this structure.", "The remaining notes are on the crystal's structure and ground state.", "The magnetic order is undecided, since the lowest states are too close to rank with confidence. The spins lie 7.2 Å or more apart and hardly couple, so they would be paramagnetic at all but the lowest temperatures.", "The gap depends on the order: in r²SCAN+U+rVV10 and on the same k-points, another state, with opposed spins and no net moment, has a gap that is 0.14 eV wider."]}, "run_times": {"this_property": ["HSE06 single point with band energies (11 atoms, 3×3×3 k-mesh, bands at 6 k-points, spin-polarised): 29 s on 16 vCPUs (Intel Xeon)."]}}